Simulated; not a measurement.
{"formula": "NaClO3", "space_group": "P2_13", "property": "relaxed structure and formation energy", "method": {"name": "r²SCAN", "program": "dft", "known_error": "On oxides and halides in our tests, it missed measured formation enthalpies by 0.07 eV per atom and volumes by 1% on average. Its competing phases and elements may have used any of our builds. Put on one zero, their energies agreed within 0.13 meV per atom in nine of ten, but about one magnetic run in fifty ended in another state."}, "notes": ["A learned potential took the relaxation's first steps, and DFT finished it. No distortion of lower symmetry was looked for, except any that an order of spins or orbitals brings, so the crystal may be unstable against one.", "The hull is built from a list of measured and predicted phases of these elements, in the same method. Most of those were relaxed by a learned potential and then loosely by DFT, which in a few left the potential's cell as it was.", "The formation energy is relative to bcc Na, Cl₂ molecules and O₂ molecules.", "The gap in r²SCAN is typically 20 to 30% too narrow, by our tests."], "caution": "Some of these results are doubtful; see the notes after them.", "structure": {"cell": {"a": 6.538}, "sites": [["Na", "4a", 0.0693, 0.0693, 0.0693], ["Cl", "4a", 0.4152, 0.4152, 0.4152], ["O", "12b", 0.0008, 0.1994, 0.4064]], "relaxed_in": "r²SCAN", "before_relaxation": {"source": "a measured one from the Crystallography Open Database", "space_group": "P2_13", "cell": {"a": 6.57}, "sites": [["Na", "4a", 0.064, 0.064, 0.064], ["Cl", "4a", 0.417, 0.417, 0.417], ["O", "12b", 0, 0.197, 0.408]]}}, "values": {"formation_energy_eV_per_atom": -0.735, "energy_above_hull_meV_per_atom": 121, "cohesive_energy_eV_per_atom": 2.91, "band_gap_eV": 6.23, "gap_is_direct": true, "least_direct_gap_eV": 6.23, "density_g_per_cm3": 2.53, "volume_Å3_per_atom": 13.98, "magnetic_order": "none", "dimensions_of_bonding": 3, "is_polar": false, "nearest_neighbours_Å": {"Cl–O": 1.5, "Na–O": 2.4}, "neighbours": {"Na": "6 O (3 at 2.40 and 3 at 2.47 Å) [NaO₆ octahedron, angles 84 to 105°]", "Cl": "3 O at 1.50 Å", "O": "1 Cl at 1.50 Å and 2 Na at 2.40 and 2.47 Å"}, "lowest_mixture_of_other_formulas": [{"formula": "O2", "space_group": "C2/m", "share_of_atoms": 0.6, "formation_energy_eV_per_atom": -0.028, "structure_is_from": "the Materials Project"}, {"formula": "NaCl", "space_group": "Fm-3m", "share_of_atoms": 0.4, "formation_energy_eV_per_atom": -2.098, "structure_is_from": "the Materials Project"}], "energy_above_that_mixture_meV_per_atom": 121}, "measured": ["Measured at an unlisted temperature: a = 6.570 Å (Zeitschrift für Kristallographie 71, 517, 1929; COD 1010216). Cells that old were often given in kX units, and so may be 0.2% too short. The relaxed volume is 1.4% smaller. In the measured cell, the relaxed fractional coordinates put every atom within 0.06 Å of its measured place.", "The measured enthalpy of formation is −0.758 eV per atom, at 298 K, from a table of selected values, taken here to be of the form with space group P2_13 (assessed by Wagman et al., NBS Technical Note 270-8, 1981).", "The measured hardness is 1.32 GPa, a Vickers hardness, under loads above 0.4 N, by indentation, on single crystals (Kishan Rao et al., Bulletin of Materials Science, 2002).", "The measured refractive index is 1.515, for white light, by immersion in oils, on a powder (Swanson et al., NBS Circular 539, 1954).", "The measured quadrupole coupling of its Cl atoms is 61.7 MHz, for ³⁵Cl, extrapolated to 0 K, by nuclear quadrupole resonance (quoted by Socha et al., The Journal of Physical Chemistry A, 2017).", "The measured elastic constants are C₁₁ = 49 GPa, C₁₂ = 13.9 GPa and C₄₄ = 11.7 GPa, at 298 K, by ultrasonic pulse superposition, on a single crystal (Srinivasan and Gopal, Solid State Communications, 1975).", "A measured enthalpy of formation is usually for about 298 K, and from the elements in their standard states. It includes zero-point motion and the heat that the compound and its elements take up from 0 K, which a calculated formation energy leaves out.", "Measured: density 2.49 g/cm³ (single crystal, 293 K).", "Measured: density 2.49 g/cm³ (cubic, single crystal, 298 K).", "Measured: formation enthalpy -365.8 kJ/mol (cubic).", "Measured: formation enthalpy -365.8 kJ/mol (298.15 K, National Bureau of Standards evaluation of thermochemical measurements).", "Measured: formation enthalpy -366 kJ/mol (298 K).", "Measured: volume 14.18 Å³/atom (diffraction).", "Measured: volume 14.05 Å³/atom (diffraction).", "Measured: volume 14.24 Å³/atom (diffraction)."], "notes_on_the_results": {"notes": ["Through its 6 O, Na shares corners with 6 Na (Na–O–Na 116°) and 6 Cl. Through its 3 O, Cl shares corners with 6 Na.", "Another structure of this formula, one built by analogy with a form of NaIO₃, in space group Pnma, lies 1 meV per atom above the crystal, which counts as a tie, and has nearly the same volume.", "The relaxed crystal is itself among the listed phases, one from the Materials Project, and the Materials Project or the COD lists a sample in its space group.", "No moments survive from a start with parallel spins.", "The band gap is direct, at a point near k = (0.4, 0, 0). Here k is in the reciprocal axes of the conventional cell."]}, "run_times": {"relaxation_and_ground_state": ["r²SCAN single point, 2 runs (20 atoms): 12 s (32 k-points, spin-polarised) and 12 s (128 k-points) on 4 vCPUs (AMD EPYC).", "r²SCAN relaxation (20 atoms, 32 k-points, 6 steps): 13 s on 4 vCPUs (AMD EPYC).", "r²SCAN single point with band energies, 2 runs (20 atoms, 32 k-points): 12 s (bands at 13 k-points) and 19 s (bands at 33 k-points) on 4 vCPUs (AMD EPYC).", "Together these used 4.5 vCPU-minutes."]}}